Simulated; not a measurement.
{"formula": "Bi2SiO5", "space_group": "C2/c", "property": "electric field gradients and quadrupole couplings", "method": {"name": "r²SCAN", "program": "dft", "known_error": "In our tests on 74 crystals, 83 quadrupole couplings of various elements lay typically 10% from the measured ones, and within 25% four times in five, though small ones can be far off."}, "notes": ["The gradients are for atoms at rest. Vzz is the tensor's principal value of largest size. A coupling is the size of eQVzz/h, for the isotope's tabulated quadrupole moment Q (Stone, IAEA, INDC(NDS)-0833, 2021, and for Bi arXiv:2503.19488). A site's number counts its element's sites in the structure's order. The gradients are calculated with harder PAW data than usual, which can change the gradients at elements other than Bi by about a tenth.", "Spin–orbit coupling is left out, which can move the gradients at and beside Bi. In our tests it moved some heavy elements' by next to nothing, and Bi's in Bi₂Se₃ by over half.", "The remaining notes are on the crystal's structure and ground state.", "With spin–orbit coupling a gap in r²SCAN is usually too narrow, so it needn't be nearer the real one than the gap without."], "caution": "Some of these results are doubtful; see the notes after them.", "structure": {"cell": {"a": 14.447, "b": 6.884, "c": 11.095, "beta": 121.52}, "sites": [["Bi", "8f", 0.0471, 0.2461, 0.4877], ["Bi", "8f", 0.1474, 0.109, 0.8406], ["Si", "8f", 0.1802, 0.4176, 0.3211], ["O", "8f", 0.0208, 0.0788, 0.9004], ["O", "8f", 0.0987, 0.5223, 0.1707], ["O", "8f", 0.1269, 0.2117, 0.3286], ["O", "8f", 0.1932, 0.4461, 0.9505], ["O", "8f", 0.1998, 0.1151, 0.6569]], "relaxed_in": "r²SCAN", "starting_structure": "a calculated one from the Alexandria database"}, "values": {"sites": {"Bi1": {"Vzz_1e21_V_per_m2": -26.0, "asymmetry": 0.24, "Vzz_axis": "at 38° to its shortest bond (to O)", "isotope": "209Bi", "quadrupole_coupling_size_MHz": 266, "highest_NQR_line_MHz": 44.1}, "Bi2": {"Vzz_1e21_V_per_m2": -12.3, "asymmetry": 0.59, "Vzz_axis": "at 41° to its shortest bond (to O)", "isotope": "209Bi", "quadrupole_coupling_size_MHz": 126, "highest_NQR_line_MHz": 20.3}, "Si": {"Vzz_1e21_V_per_m2": -0.79, "asymmetry": 0.15}, "O1": {"Vzz_1e21_V_per_m2": 4.35, "asymmetry": 0.54, "isotope": "17O", "quadrupole_coupling_size_MHz": 2.69, "highest_NQR_line_MHz": 0.769}, "O2": {"Vzz_1e21_V_per_m2": 5.73, "asymmetry": 0.41, "isotope": "17O", "quadrupole_coupling_size_MHz": 3.55, "highest_NQR_line_MHz": 1.03}, "O3": {"Vzz_1e21_V_per_m2": 5.95, "asymmetry": 0.62, "isotope": "17O", "quadrupole_coupling_size_MHz": 3.68, "highest_NQR_line_MHz": 1.04}, "O4": {"Vzz_1e21_V_per_m2": 4.21, "asymmetry": 0.36, "isotope": "17O", "quadrupole_coupling_size_MHz": 2.6, "highest_NQR_line_MHz": 0.763}, "O5": {"Vzz_1e21_V_per_m2": -6.21, "asymmetry": 0.97, "isotope": "17O", "quadrupole_coupling_size_MHz": 3.85, "highest_NQR_line_MHz": 1.02}}}, "ground_state": {"method": "r²SCAN", "program": "dft", "energy_above_hull_meV_per_atom": 49, "magnetic_order": "none"}, "notes_on_the_results": {"notes": ["By Löwdin's projections, Bi1's p orbital along the axis of Vzz holds 0.56 electrons, and the two across it 0.49 each on average; Bi2's p orbital along the axis of Vzz holds 0.53 electrons, and the two across it 0.50 each on average. These counts move charge from anions to cations, so they compare only between sites with like neighbours, and to about 0.03 electron. In our tests an imbalance of under 0.2 electron followed the gradient poorly.", "Where the asymmetry is near 1, Vzz's sign and axis say little.", "The remaining notes are on the crystal's structure and ground state.", "The crystal's relaxation moved far from the starting structure.", "Another structure of this formula, one from the Materials Project in space group Cmc2_1, lies 38 meV per atom below the crystal.", "Without spin–orbit coupling, a wide gap in r²SCAN of an oxide of Bi is typically within about 10% of the measured edge of absorption."]}, "run_times": {"this_property": ["r²SCAN single point with electric field gradients (32 atoms, 100 k-points, 800 eV cutoff): 27 s on 16 vCPUs (AMD EPYC).", "r²SCAN single point (32 atoms, 100 k-points): 18 s on 16 vCPUs (AMD EPYC).", "Together these used 12 vCPU-minutes."]}}